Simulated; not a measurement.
{"material": "amorphous Nb₂Sr₂O₇ on 4H-SiC", "family": "amorphous insulators on GaN and silicon carbide", "design": {"channel": "4H-SiC", "host": "Sr", "guest": "Nb", "share": 0.5, "nitrogen": 0}, "what": "one cell of amorphous Nb₂Sr₂O₇", "formula": "Nb18Sr18O63", "method": "Quenched from the melt with the learned potential PET-MAD, which also gave the vibrations, and relaxed with its cell in r²SCAN (our DFT code). The gap with vibrations is from one snapshot, so its difference from the gap at rest is noisy. A gap is at Γ. It passes over one filled level for every 20 anions, and up to as many empty ones that are spread over fewer than ten atoms. Our DFT code is version 0.2.0, and VASP is version 6.6.1, in our patched build r10. PET-MAD gives forces in two ways, as the gradient of its energy and by a quicker direct prediction, which needn't agree with it. This cell was quenched with the gradient, and the glasses in the method's own check against measurements with the direct forces. The optical permittivity is from r²SCAN in VASP.", "check_against_measurements": {"summary": "Barriers for holes were compared with 18 photoemission values from three groups, mostly of simple oxides on GaN. A change of insulator within one group's values was 0.63 eV off, against 1.03 eV for predicting no change, but among the metal oxides alone it was hardly better than predicting no change. Barriers for electrons failed the same check (1.6 eV off, no better than no change), and oxynitrides, the interface's own dipole and the other properties are unchecked.", "properties": {"barrier for holes": {"bar": "missed, with an error in a change of 0.63 eV, where 0.5 was allowed and predicting no change gives 1.03", "least_change_taken_as_resolved": "0.65 eV"}}, "failed": {"barrier for electrons": "an error in a change of 1.63 eV, against a bar of 0.50 and 1.60 for predicting no change"}}, "known_limit": "Against 12 measured cases on GaN and SiC, ten of this method's conduction edges were within about 0.8 eV, as often high as low. MgO's was about 3 eV too low, and that of an oxide of Al and Ti 1.5 eV too high. So a change in the barrier for electrons between insulators was no better than predicting none.", "caveats": ["By our own rule, a cell is partly crystallised if its cations' strongest Bragg peak is over half a perfect crystal's. Glassy ones have 0.15 to 0.4 of it, and some lie between.", "The hybrid's gaps of these glasses can miss those of real films by about 2 eV either way. Silica's is 9.9 eV against a measured 8.9 (Afanas'ev and Stesmans, 2000), and MgO's barriers on GaN are 2.3 eV for holes and 0.1 for electrons, against a measured 1.2 and 2.8 (Supardan and colleagues, 2019)."], "quench_ps": 14.4, "partly_crystallised": false, "density_g_cm3": 4.221, "optical_permittivity_zz": 3.285, "gap_ev": {"r2scan": 3.84, "hse06": 4.901, "dielectric_dependent_pbe0": 6.175, "dielectric_dependent_pbe0_with_vibrations": 6.03}, "cations": {"Nb": {"anions_around": 5.056, "median_bond_angstrom": 1.908}, "Sr": {"anions_around": 6.667, "median_bond_angstrom": 2.567}}, "largest_force_left_ev_angstrom": 0.047, "structure_from_learned_potential": {"lattice_angstrom": [[11.979, 0.0, 0.0], [0.0, 11.979, 0.0], [0.0, 0.0, 11.979]], "sites_fractional": [["Nb", 0.4489, 0.916, 0.7035], ["O", 0.7925, 0.11, 0.3584], ["O", 0.527, 0.8403, 0.8227], ["Sr", 0.8286, 0.5674, 0.3108], ["Nb", 0.1329, 0.9616, 0.3611], ["Sr", 0.6299, 0.9247, 0.9827], ["Sr", 0.4457, 0.9739, 0.2728], ["Nb", 0.1997, 0.5371, 0.8715], ["O", 0.6528, 0.5441, 0.886], ["O", 0.2081, 0.8129, 0.2489], ["O", 0.0209, 0.7047, 0.1028], ["Sr", 0.5378, 0.6821, 0.4825], ["O", 0.4345, 0.8197, 0.586], ["O", 0.0023, 0.6713, 0.354], ["O", 0.8841, 0.31, 0.477], ["Sr", 0.8662, 0.4551, 0.8771], ["Sr", 0.1193, 0.8879, 0.0784], ["O", 0.3398, 0.1566, 0.5628], ["Nb", 0.6601, 0.7824, 0.2245], ["Sr", 0.5517, 0.3442, 0.2521], ["O", 0.1051, 0.2611, 0.5915], ["O", 0.4298, 0.6102, 0.8332], ["O", 0.7243, 0.3967, 0.0638], ["O", 0.9509, 0.4158, 0.252], ["Sr", 0.8472, 0.0187, 0.1786], ["Nb", 0.6974, 0.0594, 0.4691], ["O", 0.832, 0.2214, 0.1624], ["O", 0.1654, 0.6522, 0.7776], ["Sr", 0.2176, 0.7686, 0.633], ["Nb", 0.6565, 0.534, 0.0503], ["Nb", 0.152, 0.6973, 0.3403], ["O", 0.5242, 0.2771, 0.4436], ["O", 0.1366, 0.8313, 0.4548], ["O", 0.6343, 0.6774, 0.6989], ["Nb", 0.7492, 0.2313, 0.007], ["Nb", 0.4508, 0.1602, 0.0595], ["O", 0.8017, 0.4803, 0.6882], ["Nb", 0.5583, 0.6771, 0.8498], ["O", 0.0932, 0.0549, 0.4788], ["O", 0.892, 0.7233, 0.6365], ["Nb", 0.8732, 0.2936, 0.2985], ["O", 0.2222, 0.5746, 0.2644], ["O", 0.7891, 0.8079, 0.0872], ["O", 0.3996, 0.224, 0.9345], ["O", 0.0055, 0.9342, 0.2815], ["Sr", 0.1483, 0.0711, 0.6937], ["Sr", 0.2046, 0.2354, 0.2756], ["O", 0.739, 0.3762, 0.33], ["O", 0.8676, 0.6805, 0.8509], ["O", 0.302, 0.9372, 0.7359], ["O", 0.121, 0.1569, 0.8736], ["O", 0.1295, 0.2913, 0.0938], ["Sr", 0.0851, 0.4973, 0.1179], ["O", 0.5454, 0.0469, 0.4339], ["O", 0.5145, 0.4781, 0.0669], ["Sr", 0.3969, 0.6307, 0.1402], ["Nb", 0.928, 0.824, 0.7794], ["O", 0.5759, 0.7108, 0.0063], ["O", 0.2857, 0.4273, 0.8037], ["O", 0.6442, 0.9336, 0.1895], ["O", 0.7577, 0.7729, 0.3384], ["O", 0.7269, 0.5914, 0.5018], ["O", 0.7603, 0.0787, 0.9804], ["O", 0.261, 0.3773, 0.4117], ["O", 0.0082, 0.2043, 0.3418], ["O", 0.7016, 0.2773, 0.8681], ["Sr", 0.2861, 0.3507, 0.6205], ["O", 0.5255, 0.0462, 0.6758], ["Nb", 0.049, 0.1983, 0.9991], ["Nb", 0.4896, 0.1837, 0.5629], ["O", 0.0627, 0.4777, 0.9153], ["Nb", 0.8963, 0.7189, 0.0149], ["O", 0.4105, 0.5207, 0.5338], ["Nb", 0.3293, 0.5125, 0.4038], ["O", 0.4485, 0.5212, 0.3053], ["O", 0.516, 0.7711, 0.2863], ["O", 0.3934, 0.2102, 0.1941], ["Sr", 0.6961, 0.3687, 0.5329], ["O", 0.9233, 0.1151, 0.6188], ["O", 0.9838, 0.8421, 0.9295], ["Sr", 0.7712, 0.1082, 0.752], ["O", 0.5996, 0.2096, 0.0836], ["O", 0.8075, 0.9129, 0.787], ["O", 0.7486, 0.9313, 0.5298], ["O", 0.8369, 0.5774, 0.0457], ["O", 0.6668, 0.6161, 0.1899], ["O", 0.4943, 0.2968, 0.6686], ["O", 0.0416, 0.8851, 0.694], ["Nb", 0.7727, 0.622, 0.6459], ["O", 0.0267, 0.0661, 0.0754], ["O", 0.6824, 0.1704, 0.5794], ["Nb", 0.9927, 0.1995, 0.5117], ["O", 0.2414, 0.6436, 0.4642], ["O", 0.2449, 0.0337, 0.2834], ["Sr", 0.9155, 0.8386, 0.4681], ["O", 0.2508, 0.5813, 0.0124], ["O", 0.4497, 0.005, 0.0594], ["Sr", 0.4838, 0.3861, 0.8537], ["O", 0.9087, 0.2642, 0.9529]]}, "structure_after_r2scan": {"lattice_angstrom": [[11.452, -0.486, -0.17], [-0.486, 12.169, -0.46], [-0.17, -0.46, 12.058]], "sites_fractional": [["Nb", 0.4477, 0.9058, 0.7166], ["O", 0.7981, 0.0512, 0.3762], ["O", 0.5236, 0.8236, 0.8272], ["Sr", 0.8299, 0.5765, 0.3287], ["Nb", 0.1447, 0.96, 0.3546], ["Sr", 0.6085, 0.9208, 0.9982], ["Sr", 0.442, 0.9488, 0.2745], ["Nb", 0.2086, 0.5244, 0.8616], ["O", 0.654, 0.5349, 0.8869], ["O", 0.2425, 0.834, 0.2676], ["O", 0.0556, 0.7267, 0.0668], ["Sr", 0.567, 0.7137, 0.4978], ["O", 0.4191, 0.8153, 0.5899], ["O", 0.019, 0.6606, 0.2915], ["O", 0.8685, 0.2933, 0.4772], ["Sr", 0.8607, 0.4333, 0.8722], ["Sr", 0.1577, 0.9172, 0.0711], ["O", 0.3281, 0.1482, 0.5734], ["Nb", 0.6787, 0.7828, 0.2278], ["Sr", 0.5384, 0.343, 0.2462], ["O", 0.0841, 0.2392, 0.5915], ["O", 0.4253, 0.5897, 0.8314], ["O", 0.7377, 0.3979, 0.0729], ["O", 0.9613, 0.4234, 0.2691], ["Sr", 0.8676, 0.0281, 0.1837], ["Nb", 0.6947, 0.0409, 0.4885], ["O", 0.8098, 0.2195, 0.1785], ["O", 0.1781, 0.6283, 0.7645], ["Sr", 0.193, 0.7618, 0.6342], ["Nb", 0.6695, 0.5258, 0.0482], ["Nb", 0.1661, 0.7083, 0.3363], ["O", 0.4985, 0.267, 0.4321], ["O", 0.1249, 0.8328, 0.4501], ["O", 0.6441, 0.6711, 0.7101], ["Nb", 0.7417, 0.2245, 0.0179], ["Nb", 0.4251, 0.1442, 0.0481], ["O", 0.818, 0.4859, 0.6897], ["Nb", 0.5603, 0.6659, 0.8532], ["O", 0.0605, 0.04, 0.4641], ["O", 0.9167, 0.7366, 0.6418], ["Nb", 0.8692, 0.3077, 0.3091], ["O", 0.2459, 0.5954, 0.2569], ["O", 0.8092, 0.8095, 0.0997], ["O", 0.3949, 0.1821, 0.9101], ["O", 0.037, 0.9369, 0.2419], ["Sr", 0.1821, 0.0857, 0.7058], ["Sr", 0.1858, 0.2376, 0.262], ["O", 0.7334, 0.3859, 0.3394], ["O", 0.8645, 0.7021, 0.8422], ["O", 0.299, 0.927, 0.7553], ["O", 0.1258, 0.1781, 0.8721], ["O", 0.1402, 0.3305, 0.0914], ["Sr", 0.0807, 0.5232, 0.1117], ["O", 0.5349, 0.043, 0.4414], ["O", 0.5199, 0.4624, 0.0599], ["Sr", 0.415, 0.6174, 0.1393], ["Nb", 0.9317, 0.8506, 0.7863], ["O", 0.5802, 0.7084, 0.0093], ["O", 0.2802, 0.4037, 0.7946], ["O", 0.6478, 0.9266, 0.1933], ["O", 0.7771, 0.7815, 0.347], ["O", 0.7411, 0.5977, 0.5178], ["O", 0.7504, 0.0753, 0.9809], ["O", 0.2464, 0.3874, 0.4028], ["O", 0.9893, 0.1984, 0.3366], ["O", 0.6878, 0.2679, 0.8821], ["Sr", 0.2867, 0.3551, 0.6001], ["O", 0.5276, 0.0394, 0.6958], ["Nb", 0.061, 0.2206, 0.0004], ["Nb", 0.485, 0.1809, 0.5502], ["O", 0.0622, 0.4677, 0.9048], ["Nb", 0.9102, 0.732, 0.0074], ["O", 0.4168, 0.5389, 0.5249], ["Nb", 0.3274, 0.522, 0.3963], ["O", 0.4503, 0.5102, 0.2996], ["O", 0.5296, 0.7616, 0.2885], ["O", 0.3615, 0.2281, 0.1578], ["Sr", 0.6865, 0.3767, 0.5388], ["O", 0.8668, 0.0859, 0.5877], ["O", 0.9858, 0.8754, 0.9375], ["Sr", 0.7354, 0.1041, 0.7574], ["O", 0.5832, 0.1946, 0.0852], ["O", 0.8045, 0.9241, 0.7776], ["O", 0.6968, 0.904, 0.5411], ["O", 0.8538, 0.5854, 0.0286], ["O", 0.6821, 0.6186, 0.1859], ["O", 0.5028, 0.3054, 0.6554], ["O", 0.046, 0.9159, 0.7007], ["Nb", 0.7927, 0.6275, 0.6653], ["O", 0.0636, 0.1028, 0.0895], ["O", 0.6673, 0.1747, 0.5807], ["Nb", 0.9676, 0.1743, 0.5004], ["O", 0.2255, 0.6416, 0.4631], ["O", 0.263, 0.0553, 0.3104], ["Sr", 0.9122, 0.8842, 0.508], ["O", 0.2609, 0.579, 0.0042], ["O", 0.4032, 0.9905, 0.0676], ["Sr", 0.4783, 0.363, 0.8533], ["O", 0.9051, 0.263, 0.9697]]}, "run_times": ["r²SCAN and HSE06 on the channel's crystal in our DFT code (8 atoms): 8 s on 16 vCPUs (Intel Xeon).", "melt and quench of the insulator on the channel with PET-MAD, 10 runs (268 atoms): 671 to 1,529 s each on 16 vCPUs (AMD EPYC, Intel Xeon).", "r²SCAN relaxation of the stack in our DFT code, 10 runs (364 atoms): 271 to 565 s each on 16 vCPUs (AMD EPYC, Intel Xeon).", "melt, quench and vibrations of the glass with PET-MAD, on its energy's gradient, 6 runs (99 atoms): 1,878 to 2,005 s each on 4 vCPUs (Intel Xeon).", "r²SCAN relaxation of the glass in our DFT code, 6 runs (99 atoms): 214 to 676 s each on 16 vCPUs (AMD EPYC).", "levels of the glass in our DFT code, once with HSE06 and twice with dielectric-dependent PBE0, 6 runs (99 atoms): 211 to 441 s each on 16 vCPUs (AMD EPYC, Intel Xeon)."]}